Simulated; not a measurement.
{"material": "amorphous SiO₂/largely crystalline HfO₂ with an oxide layer of 50% V and 50% Y", "family": "dipole layers between amorphous silica and largely crystalline hafnia", "design": {"dopant": "V", "codopant": "Y", "share": 50}, "added_cations_1e14_per_cm2": {"V": 3.63, "Y": 3.63}, "method": "Learned potentials made this structure. NEP89 quenched the two films, and PET-MAD relaxed them, and then, with every mass set to 25 u, melted the middle of the stack at 5000 K, held it at 3200 K for 4.5 ps, cooled it to 1400 K in 9 ps and then to 100 K, and relaxed it. r²SCAN at 500 eV (PAW, Γ point, dipole correction) then relaxed it for up to 12 steps, towards 0.12 eV/Å. Atoms tagged 0 stayed where the potentials put them, and those tagged 2 moved as one body. The undoped stacks' and crystalline oxides' values were calculated beforehand in the DFT code, with the same PAW files. A threshold shift is the vacuum step of a blank, which is the same stack with a layer of HfO₂, less this stack's.", "check_against_measurements": "This method missed its check: for six elements, differences between mean shifts were 0.32 V off, where 0.25 was allowed and predicting no change gives 0.44. That supports a large change's direction, and not its size. The other quantities are unchecked. No measured shift was compared for V. Measured with Y alone, in other stacks: −0.14 V for 0.1 nm of its oxide, and −0.22 V for 0.7 nm (Zheng et al., IEEE Transactions on Electron Devices, 2022).", "limits": "There is no silicon channel, gate metal or fixed charge, and the layer was put at the interface by hand. The potentials have no explicit long-range electrostatics. PET-MAD's energies favour large dipoles more than r²SCAN's do, so it probably exaggerates differences between layers. The slab's free faces can set its gap. The melt's height is fixed by an assumed volume for each oxide, which the added thickness mostly repeats.", "note": "This is one small glass. Its step scatters from glass to glass by 0.6 to 1.2 V, depending on the layer, so only the mean of many is a prediction. A state's shares are as the DFT code divides it among the atoms, and another division would give other shares.", "zero_of_the_shifts": "The blank only adds HfO₂ to HfO₂, which should shift nothing, yet its vacuum step lies 0.26 ± 0.05 V from that of the stack with no layer, for an unknown cause. So the zero of these shifts is unsure by about that much, and those from the blank were mostly more negative than the measured ones. This layer's mean shift is negative from the blank and positive from the stack with no layer, so the calculation doesn't show which way it moves a threshold.", "threshold_shift_of_all_cells_V": {"mean": -0.261, "standard_error": 0.068, "cells": 127, "mean_from_the_stack_with_no_layer": 0.007}, "r2SCAN": {"vacuum_step_hafnia_less_silica_eV": -0.6, "slab_gap_eV": 1.771, "highest_filled_state_shares": {"Si": 0.0, "O": 0.95, "Hf": 0.05, "Y": 0.0, "V": 0.0}, "lowest_empty_state_shares": {"Si": 0.01, "O": 0.28, "Hf": 0.02, "Y": 0.01, "V": 0.69}, "threshold_shift_V": -0.944, "largest_force_left_eV_per_angstrom": 0.122, "dopants": {"V": {"effective_coordination_number": 3.92, "oxygen_bond_angstrom": 1.713, "share_of_its_oxygens_on_Si": 0.19, "share_of_its_oxygens_on_Hf": 0.5}, "Y": {"effective_coordination_number": 5.34, "oxygen_bond_angstrom": 2.26, "share_of_its_oxygens_on_Si": 0.33, "share_of_its_oxygens_on_Hf": 0.39}}, "Si_O_Si_bridges": 44, "oxygens_on_one_Si": 8, "O_O_bonds": 0}, "structure_from_the_learned_potentials": {"cell_angstrom": [10.5, 10.5, 29.0], "elements": "Si O Si Si Si O O O O Si O O Si O O O O O Si O O Si O O Si Si O Si O Si O O O O Si O O Si O Si O O O Si Si O Si Si Si O Si O O O Si O O O O O O O O Si O O O O O Si O O Hf O Hf O O O O O O Hf O O O Hf Hf O Hf O O Hf Hf Hf O O Hf O Hf O O Hf Hf Hf O Hf O O O Hf O O Hf Hf Hf O O O O O O Hf O O Hf O O O O O O O O O O Hf O O Hf Hf O O O O O O O O O O O Y V Y Y V O O O V V O O O O O Y O", "tags": "000010011100010000011100110110011101101110000110110000111001101111001000221212122212212122222111211121122122221122122121122111222221111112111111111111111111111111111111", "positions_angstrom": [[8.664, 9.329, 6.071], [10.185, 8.838, 6.01], [7.684, 6.596, 5.924], [7.259, 2.282, 8.35], [7.31, 1.377, 12.437], [2.057, 10.131, 5.992], [5.978, 1.662, 7.556], [2.619, 5.226, 10.789], [4.006, 6.942, 12.164], [2.843, 2.393, 8.907], [9.453, 3.037, 5.077], [3.985, 9.291, 7.467], [4.941, 5.082, 6.097], [9.968, 10.17, 9.536], [10.035, 4.465, 7.326], [1.264, 8.725, 8.056], [8.048, 9.364, 7.591], [1.68, 3.224, 8.123], [7.469, 8.053, 8.39], [3.617, 0.03, 12.094], [3.616, 7.375, 9.491], [2.329, 0.618, 11.316], [6.226, 5.941, 5.581], [8.746, 0.332, 5.46], [5.294, 4.384, 9.029], [3.853, 6.288, 10.719], [8.416, 2.32, 7.234], [8.434, 10.306, 10.044], [4.208, 3.208, 9.068], [5.539, 1.998, 6.01], [4.389, 0.881, 5.74], [0.441, 5.986, 12.191], [0.49, 7.913, 10.512], [7.727, 1.133, 9.411], [3.386, 0.126, 6.781], [2.515, 1.956, 10.428], [0.338, 4.885, 9.739], [2.026, 5.938, 5.944], [8.359, 0.269, 11.659], [5.082, 10.089, 11.558], [6.787, 3.694, 8.99], [6.88, 1.986, 5.087], [7.811, 8.13, 5.322], [4.512, 8.522, 8.768], [0.859, 4.606, 8.24], [10.022, 2.338, 13.975], [0.849, 2.429, 13.12], [1.22, 8.806, 6.434], [1.086, 4.912, 11.179], [5.161, 5.384, 10.288], [9.922, 4.499, 5.697], [8.8, 5.603, 5.302], [1.813, 5.718, 7.545], [5.887, 7.891, 8.25], [0.108, 7.561, 12.055], [0.87, 3.519, 11.948], [5.925, 0.989, 11.684], [4.932, 5.23, 7.7], [3.539, 5.602, 5.479], [1.937, 9.981, 10.259], [1.256, 0.994, 12.476], [0.9, 5.006, 5.181], [4.934, 9.559, 10.02], [0.763, 9.175, 9.536], [7.794, 8.762, 9.874], [9.108, 7.933, 12.387], [4.967, 3.49, 5.786], [1.839, 7.519, 5.691], [1.032, 8.304, 13.254], [8.409, 1.913, 5.663], [7.998, 6.759, 7.538], [3.024, 1.074, 8.025], [6.17, 5.104, 22.397], [7.281, 3.354, 22.107], [1.561, 8.551, 18.228], [10.002, 10.352, 21.909], [3.085, 1.964, 19.866], [7.612, 1.605, 23.921], [0.932, 3.376, 18.608], [4.803, 1.602, 23.873], [10.002, 3.347, 21.905], [3.505, 10.351, 23.496], [0.732, 5.282, 20.258], [2.033, 10.351, 22.104], [7.283, 10.356, 22.107], [5.342, 2.493, 16.473], [0.918, 1.601, 22.386], [5.963, 5.144, 20.255], [0.92, 8.601, 22.389], [2.361, 8.602, 23.918], [2.36, 1.604, 23.912], [8.757, 3.352, 23.494], [0.919, 5.1, 22.387], [9.696, 3.27, 19.73], [4.063, 8.576, 15.677], [8.184, 9.834, 18.004], [6.17, 8.606, 22.395], [8.216, 4.231, 15.036], [9.694, 6.856, 19.86], [8.647, 8.474, 20.082], [4.754, 10.354, 21.913], [4.774, 6.898, 19.796], [1.855, 5.233, 18.642], [8.757, 10.354, 23.496], [7.614, 5.103, 23.923], [1.736, 1.465, 18.6], [10.055, 1.602, 23.865], [4.804, 5.103, 23.872], [2.032, 6.851, 22.105], [6.167, 1.605, 22.396], [4.52, 0.735, 15.615], [5.668, 9.612, 17.629], [3.506, 6.851, 23.497], [3.503, 3.351, 23.496], [9.615, 10.205, 19.804], [10.0, 6.85, 21.905], [4.803, 8.601, 23.868], [5.789, 8.454, 20.252], [2.36, 5.101, 23.918], [0.449, 10.317, 18.297], [6.181, 1.799, 20.289], [8.759, 6.852, 23.497], [7.613, 8.608, 23.922], [0.492, 1.496, 20.228], [4.68, 3.075, 19.738], [3.558, 4.824, 19.447], [4.752, 6.852, 21.912], [10.055, 5.1, 23.862], [4.752, 3.352, 21.913], [2.032, 3.353, 22.1], [10.055, 8.597, 23.865], [5.931, 6.73, 18.085], [0.715, 8.538, 20.128], [5.761, 3.867, 17.922], [7.149, 1.666, 16.815], [7.156, 8.203, 17.315], [8.634, 5.089, 20.107], [7.282, 6.855, 22.112], [6.774, 0.764, 18.618], [7.183, 5.111, 18.624], [3.005, 7.271, 18.775], [6.931, 8.142, 15.357], [8.603, 1.514, 19.444], [0.462, 6.754, 18.105], [5.624, 3.502, 14.71], [6.481, 5.723, 13.507], [2.883, 10.173, 17.752], [9.811, 7.132, 15.094], [7.402, 3.011, 12.524], [8.427, 6.633, 17.824], [9.671, 9.819, 14.921], [9.622, 5.372, 16.391], [6.962, 4.165, 13.88], [9.017, 1.376, 15.563], [7.902, 9.13, 13.577], [4.249, 9.927, 16.637], [2.046, 2.907, 14.221], [1.329, 8.538, 16.15], [7.508, 0.826, 13.961], [1.778, 3.11, 15.92], [0.274, 8.47, 14.851], [1.274, 4.725, 16.379], [5.807, 9.069, 12.637], [4.926, 1.509, 18.18], [0.71, 1.915, 16.477], [3.166, 2.88, 16.848], [5.044, 7.456, 13.898], [8.789, 3.918, 17.911]]}, "structure_after_r2SCAN": {"cell_angstrom": [10.5, 10.5, 29.0], "elements": "Si O Si Si Si O O O O Si O O Si O O O O O Si O O Si O O Si Si O Si O Si O O O O Si O O Si O Si O O O Si Si O Si Si Si O Si O O O Si O O O O O O O O Si O O O O O Si O O Hf O Hf O O O O O O Hf O O O Hf Hf O Hf O O Hf Hf Hf O O Hf O Hf O O Hf Hf Hf O Hf O O O Hf O O Hf Hf Hf O O O O O O Hf O O Hf O O O O O O O O O O Hf O O Hf Hf O O O O O O O O O O O Y V Y Y V O O O V V O O O O O Y O", "tags": "000010011100010000011100110110011101101110000110110000111001101111001000221212122212212122222111211121122122221122122121122111222221111112111111111111111111111111111111", "positions_angstrom": [[8.664, 9.329, 6.071], [10.185, 8.838, 6.01], [7.684, 6.596, 5.924], [7.259, 2.282, 8.35], [7.405, 1.3, 12.269], [2.057, 10.131, 5.992], [5.978, 1.662, 7.556], [2.54, 5.251, 10.701], [3.925, 6.96, 12.071], [2.828, 2.377, 8.917], [9.453, 3.037, 5.077], [3.985, 9.291, 7.467], [4.941, 5.082, 6.097], [9.978, 10.213, 9.423], [10.035, 4.465, 7.326], [1.264, 8.725, 8.056], [8.048, 9.364, 7.591], [1.68, 3.224, 8.123], [7.469, 8.053, 8.39], [3.59, 0.018, 12.097], [3.584, 7.361, 9.413], [2.276, 0.526, 11.306], [6.226, 5.941, 5.581], [8.746, 0.332, 5.46], [5.276, 4.371, 9.024], [3.796, 6.289, 10.644], [8.416, 2.32, 7.234], [8.452, 10.281, 9.958], [4.19, 3.194, 9.097], [5.539, 1.998, 6.01], [4.389, 0.881, 5.74], [0.288, 5.947, 12.092], [0.234, 7.848, 10.342], [7.713, 1.124, 9.399], [3.386, 0.126, 6.781], [2.478, 1.856, 10.404], [0.247, 4.895, 9.688], [2.026, 5.938, 5.944], [8.432, 0.185, 11.568], [5.061, 10.038, 11.578], [6.775, 3.692, 8.984], [6.88, 1.986, 5.087], [7.811, 8.13, 5.322], [4.512, 8.522, 8.768], [0.859, 4.606, 8.24], [10.454, 2.694, 14.18], [1.011, 2.443, 12.981], [1.22, 8.806, 6.434], [1.018, 4.924, 11.1], [5.113, 5.377, 10.271], [9.922, 4.499, 5.697], [8.8, 5.603, 5.302], [1.813, 5.718, 7.545], [5.887, 7.891, 8.25], [-0.104, 7.508, 11.895], [0.854, 3.505, 11.819], [5.953, 0.91, 11.665], [4.932, 5.23, 7.7], [3.539, 5.602, 5.479], [1.883, 9.823, 10.331], [1.087, 0.941, 12.361], [0.9, 5.006, 5.181], [4.9, 9.534, 10.029], [0.701, 9.143, 9.5], [7.82, 8.738, 9.853], [8.922, 7.852, 12.337], [4.967, 3.49, 5.786], [1.839, 7.519, 5.691], [0.928, 8.285, 12.947], [8.409, 1.913, 5.663], [7.998, 6.759, 7.538], [3.024, 1.074, 8.025], [6.388, 4.23, 21.786], [7.5, 2.48, 21.495], [1.813, 7.779, 17.731], [10.221, 9.477, 21.298], [3.333, 1.171, 19.273], [7.83, 0.731, 23.309], [1.256, 2.576, 18.011], [5.021, 0.727, 23.261], [10.22, 2.473, 21.294], [3.724, 9.477, 22.884], [0.923, 4.422, 19.642], [2.252, 9.476, 21.492], [7.501, 9.482, 21.496], [5.674, 1.679, 15.749], [1.136, 0.727, 21.775], [6.235, 4.243, 19.618], [1.138, 7.727, 21.777], [2.579, 7.728, 23.307], [2.579, 0.73, 23.3], [8.976, 2.477, 22.882], [1.138, 4.226, 21.776], [10.019, 2.487, 19.131], [4.2, 7.902, 15.577], [8.371, 9.089, 17.644], [6.389, 7.731, 21.784], [8.098, 4.074, 14.782], [9.909, 6.011, 19.242], [8.87, 7.604, 19.485], [4.972, 9.48, 21.301], [5.011, 5.953, 19.188], [2.116, 4.5, 18.066], [8.975, 9.479, 22.884], [7.832, 4.228, 23.312], [1.946, 0.64, 18.066], [10.273, 0.728, 23.254], [5.022, 4.228, 23.26], [2.25, 5.977, 21.494], [6.385, 0.73, 21.785], [4.816, -0.063, 15.07], [5.859, 8.859, 17.346], [3.724, 5.976, 22.886], [3.722, 2.477, 22.884], [9.793, 9.4, 19.227], [10.219, 5.976, 21.294], [5.022, 7.727, 23.257], [6.138, 7.479, 19.551], [2.579, 4.227, 23.306], [0.616, 9.506, 17.743], [6.349, 0.96, 19.704], [8.978, 5.977, 22.885], [7.832, 7.733, 23.311], [0.709, 0.679, 19.656], [4.906, 2.278, 19.118], [3.809, 4.017, 18.876], [4.971, 5.978, 21.301], [10.274, 4.225, 23.25], [4.971, 2.477, 21.302], [2.251, 2.479, 21.489], [10.274, 7.722, 23.253], [6.116, 5.771, 17.446], [0.924, 7.71, 19.568], [6.099, 2.92, 17.338], [7.43, 0.871, 16.328], [7.327, 7.418, 17.106], [8.866, 4.194, 19.426], [7.5, 5.981, 21.501], [6.986, 0.028, 18.081], [7.447, 4.232, 17.937], [3.221, 6.436, 18.255], [7.054, 7.715, 15.152], [8.852, 0.806, 18.84], [0.694, 6.022, 17.513], [5.671, 3.058, 14.218], [6.406, 5.44, 13.141], [3.103, 9.441, 17.455], [9.93, 6.871, 14.822], [7.606, 2.918, 12.165], [8.671, 5.833, 17.306], [9.77, 9.635, 14.833], [9.969, 4.83, 15.717], [6.962, 3.927, 13.536], [9.392, 1.278, 15.512], [7.877, 9.107, 13.635], [4.496, 9.341, 16.374], [2.482, 2.632, 13.746], [1.588, 8.075, 15.678], [7.656, 0.897, 13.83], [2.177, 2.557, 15.457], [0.332, 8.254, 14.601], [1.64, 4.157, 15.975], [5.819, 8.997, 12.597], [5.095, 0.698, 17.465], [1.331, 1.122, 15.938], [3.653, 2.433, 16.185], [5.179, 7.187, 13.714], [9.207, 3.062, 17.125]]}, "run_times": ["melt and quench of 2 cells with the learned potential PET-MAD, 64 runs (168 atoms): 2,280 to 5,525 s each on 4 vCPUs (AMD EPYC, Intel Xeon).", "r²SCAN relaxation, 128 runs (168 atoms): 89 to 735 s each on 16 vCPUs (AMD EPYC, Intel Xeon).", "HSE06 single point, 4 runs (168 atoms): 454 to 712 s each on 16 vCPUs (AMD EPYC)."]}